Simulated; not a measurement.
{"formula": "KSnSb", "space_group": "P6_3mc", "property": "lattice thermal conductivity", "of": {"temperature_K": 600}, "method": {"name": "the phonons' Boltzmann equation with three-phonon, four-phonon and isotope scattering, and wave-like tunnelling between branches, on forces from r²SCAN+rVV10", "program": "The DFT code, phono3py 4.13 and FourPhonon 1.3, with our own scripts for the force constants", "known_error": "In our test of r²SCAN near 300 K on 7 crystals with such strongly damped phonons, it was typically a factor of 1.4 from the measured value, and mostly too low."}, "notes": ["The conductivity is a mean over directions, for the perfect lattice as it is at 0 K, whether or not that survives to this temperature.", "The force constants were fitted to the forces in 124 randomly displaced supercells, with Born charges found by perturbation theory with r²SCAN.", "The strongest bonds set the cubic forces' share, which says little of a loosely held atom.", "The carriers' medians are weighted by the heat that each mode carries, and that of the free path needn't be the product of the other two. These medians follow whichever modes still carry the heat, so more scattering can raise them.", "Branches are counted from the lowest at each wavevector.", "The phonons' mesh has 2,023 wavevectors, and a listed mode's share of the heat is that of all its equivalent wavevectors together. The modes nearest Γ also stand for the longer waves that the mesh misses, so their shares, and those of the lowest frequencies, depend on the mesh. The four-phonon rates are sampled at random, so the lifetime and share of a mode that is scattered mostly that way can be far off.", "Tunnelling between branches is in the conductivity, and is left out of the shares of the heat and of the medians.", "Wavevectors q are in the reciprocal axes of the conventional cell.", "The values leave out spin–orbit coupling.", "The remaining notes are on the crystal's structure and ground state.", "Without spin–orbit coupling, a narrow gap in r²SCAN+rVV10 of a compound of Sb, Te, Hg or Tl can be too wide as well as too narrow.", "With spin–orbit coupling a gap in r²SCAN+rVV10 is usually too narrow, so it needn't be nearer the real one than the gap without."], "caution": "Some of these results are doubtful; see the notes after them.", "values": {"conductivity_W_per_m_K": 1.1, "conductivity_by_axis_W_per_m_K": {"a": 1.2, "b": 1.2, "c": 0.76}, "isotopically_pure_conductivity_W_per_m_K": 1.1, "conductivity_in_100_nm_grains_W_per_m_K": 0.83, "conductivity_by_axis_within_one_100_nm_grain_W_per_m_K": {"a": 0.92, "b": 0.92, "c": 0.64}, "frequency_below_which_heat_is_carried_in_100_nm_grains_cm-1": {"50%": 37, "90%": 64}, "percent_of_heat_by_the_lowest_three_branches_in_100_nm_grains": 70, "lattice_thermal_diffusivity_mm2_per_s": 0.93, "isochoric_heat_capacity_MJ_per_m3_K": 1.15, "heat_carriers": {"median_free_path_nm": 14, "median_speed_km_per_s": 1.6, "median_lifetime_ps": 8.6, "percent_of_heat_capacity_that_carries_half_the_heat": 1.7}, "frequency_below_which_heat_is_carried_cm-1": {"50%": 34, "90%": 60}, "percent_of_heat_by_frequency_cm-1": {"0 to 20": 25, "20 to 30": 18, "30 to 40": 24, "40 to 50": 16, "50 to 60": 8, "60 to 70": 4, "70 to 80": 0, "80 to 90": 0, "90 to 100": 1, "over 100": 4}, "percent_of_heat_by_branch": {"1": 22, "2": 21, "3": 33, "4": 6, "5": 7, "6": 5, "7 to 18": 6}, "modes_that_carry_the_most_heat": [{"branch": 3, "at": "q = (1/17, 0, 0)", "equivalent_wavevectors": 6, "frequency_cm-1": 18, "speed_km_per_s": 3.3, "lifetime_ps": 86, "percent_of_heat": 10.9}, {"branch": 3, "at": "q = (1/17, 1/17, 0)", "equivalent_wavevectors": 6, "frequency_cm-1": 29, "speed_km_per_s": 2.8, "lifetime_ps": 47, "percent_of_heat": 2.9}, {"branch": 3, "at": "q = (1/17, 0, 1/7)", "equivalent_wavevectors": 12, "frequency_cm-1": 21, "speed_km_per_s": 3.2, "lifetime_ps": 12, "percent_of_heat": 2.2}, {"branch": 2, "at": "q = (1/17, 1/17, 0)", "equivalent_wavevectors": 6, "frequency_cm-1": 18, "speed_km_per_s": 2.0, "lifetime_ps": 52, "percent_of_heat": 1.8}, {"branch": 3, "at": "q = (2/17, 0, 0)", "equivalent_wavevectors": 6, "frequency_cm-1": 34, "speed_km_per_s": 3.0, "lifetime_ps": 25, "percent_of_heat": 1.7}, {"branch": 1, "at": "q = (1/17, 0, 1/7)", "equivalent_wavevectors": 12, "frequency_cm-1": 11, "speed_km_per_s": 1.7, "lifetime_ps": 28, "percent_of_heat": 1.6}, {"branch": 3, "at": "q = (0, 0, 1/7)", "equivalent_wavevectors": 2, "frequency_cm-1": 10, "speed_km_per_s": 2.8, "lifetime_ps": 69, "percent_of_heat": 1.4}, {"branch": 2, "at": "q = (2/17, 1/17, 0)", "equivalent_wavevectors": 12, "frequency_cm-1": 26, "speed_km_per_s": 1.9, "lifetime_ps": 28, "percent_of_heat": 1.4}], "heat_capacity_weighted_anharmonic_linewidth_percent_of_frequency": 5.3, "that_linewidth_without_four_phonon_scattering_percent": 3.5, "cubic_forces_at_classical_thermal_displacements_percent_of_harmonic": 29, "four_phonon_percent_of_heat_carrying_phonons_scattering": 27, "tunnelling_percent_of_conductivity": 9}, "structure": {"cell": {"a": 4.381, "c": 12.975}, "sites": [["K", "2b", "1/3", "2/3", 0], ["Sn", "2a", 0, 0, 0.2009], ["Sb", "2b", "1/3", "2/3", 0.3106]], "relaxed_in": "r²SCAN+rVV10", "starting_structure": "a measured one from the Crystallography Open Database"}, "ground_state": {"method": "r²SCAN+rVV10", "program": "dft", "energy_above_hull_meV_per_atom": 0, "magnetic_order": "none"}, "notes_on_the_results": {"notes": ["The conductivity would be 41% higher without four-phonon scattering, and 1% lower in the relaxation-time approximation.", "Our own correction for the longest sound waves, which phono3py's mesh samples poorly, gives 9% of the conductivity.", "The grains' walls are taken to scatter every phonon. The conductivity in grains includes 0.09 W/(m K) of tunnelling, which was calculated again with the walls' scattering added to the modes' widths. The values by axis within one grain include tunnelling.", "Tunnelling isn't calculated again for the mean values without four-phonon scattering and with one isotope of each element, but is held at 0.09 W/(m K).", "By the fitted force constants, the lowest optical mode at Γ is 35 cm⁻¹, moving the atoms mostly perpendicular to c, with 50% of its kinetic energy on Sb and 50% on Sn; and the lowest mode of the waves that double the cell, at A, is 23 cm⁻¹, moving the atoms mostly perpendicular to c, with 46% of its kinetic energy on Sb and 45% on Sn. Under 40 cm⁻¹ the fit can be off by tens of cm⁻¹, and can hide a weak instability. A mode can be low because its atoms are heavy, so these shares needn't show which atom is held most loosely.", "At 600 K its phonons are strongly damped. Heat then also shifts their frequencies, which is left out, and can change the value by a third or more.", "A separate calculation of its harmonic spectrum, by frozen waves, found no imaginary mode at its own wavevectors."]}, "run_times": {"this_property": ["Drawing of randomly displaced supercells: 1 s on 4 vCPUs (AMD EPYC).", "r²SCAN+rVV10 single point, 82 runs: from 6 s to 34 s (both of those: 30 atoms, 8 k-points) on 16 vCPUs, summing to 15 min.", "r²SCAN+rVV10 single point, 46 runs: from 11 s (18 atoms, 16 k-points) to 2.4 min (30 atoms, 24 k-points) on 4 vCPUs, summing to 19 min.", "r²SCAN DFPT permittivity and Born charges with their ground state (6 atoms, 243 k-points, further k-points of its own for the field's response): 7.8 min on 4 vCPUs (AMD EPYC 7R13).", "phono3py and FourPhonon, phonon Boltzmann transport with three-phonon scattering and randomly sampled four-phonon processes, after a fit of force constants to given forces (6 atoms, 2,023 three-phonon q-points): 3.1 min on 16 vCPUs (Intel Xeon).", "Together these used 6.7 vCPU-hours."]}}